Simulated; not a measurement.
{"material": "amorphous Nb₀.₇Y₀.₃O₁.₃₄N₀.₅₇ on Si", "family": "amorphous insulators on silicon, germanium and other cubic channels", "design": {"channel": "Si", "host": "Nb", "guest": "Y", "share": 0.3, "nitrogen": 0.3}, "what": "one cell of amorphous Nb₀.₇Y₀.₃O₁.₃₄N₀.₅₇", "formula": "Nb23Y10N19O44", "method": "Quenched from the melt with the learned potential PET-MAD, which also gave the vibrations, and relaxed with its cell in r²SCAN (our DFT code). The gap with vibrations is from one snapshot, so its difference from the gap at rest is noisy. A gap is at Γ. It passes over one filled level for every 20 anions, and up to as many empty ones that are spread over fewer than ten atoms. The optical permittivity is from r²SCAN in VASP.", "check_against_measurements": {"summary": "This method failed its check, against internal photoemission from one group on 12 channels and photoemission from seven groups on silicon. Between channels, a change in the insulator's conduction edge over the channel's valence edge was 0.68 eV off (root mean square), where 0.5 was allowed and predicting no change gives 0.70. A change of insulator was 0.69 eV off for electrons, against 0.64, and 0.87 for holes, against 0.92. Without silica, both were about twice as far off as predicting no change. Against internal photoemission, the conduction edges of insulators other than silica lay 0.5 eV too low on silicon, on average, and 0.5 eV too high on germanium. Barriers for holes were 0.7 eV too high on average, and Al₂O₃'s and HfO₂'s on silicon 0.9 to 2.3 eV too high. Nine of the alloy channels weren't compared, SiGe among them. The channel's gap, which the barrier for electrons subtracts, is unchecked, as are the density, the permittivity and the bonds.", "properties": {}}, "caveats": ["By our own rule, a cell is partly crystallised if its cations' strongest Bragg peak is over half a perfect crystal's. Glassy ones have 0.15 to 0.4 of it, and some lie between.", "The hybrid's gaps of these glasses can miss those of real films by about 2 eV either way. Silica's is 9.9 eV against a measured 8.9 (Afanas'ev and Stesmans, 2000)."], "quench_ps": 13.8, "partly_crystallised": false, "gap_ev": {"r2scan": 2.78, "hse06": 3.574, "dielectric_dependent_pbe0": 3.956, "dielectric_dependent_pbe0_with_vibrations": 3.84}, "cations": {"Nb": {"anions_around": 5.13, "median_bond_angstrom": 1.982}, "Y": {"anions_around": 6.5, "median_bond_angstrom": 2.321}}, "largest_force_left_ev_angstrom": 0.041, "structure_from_learned_potential": {"lattice_angstrom": [[11.358, 0.0, 0.0], [0.0, 11.358, 0.0], [0.0, 0.0, 11.358]], "sites_fractional": [["Nb", 0.357, 0.0771, 0.0278], ["O", 0.8392, 0.615, 0.6208], ["N", 0.2801, 0.2403, 0.6131], ["O", 0.3247, 0.1024, 0.3704], ["Nb", 0.7295, 0.7662, 0.2597], ["Nb", 0.201, 0.5647, 0.7566], ["Y", 0.7953, 0.5184, 0.4671], ["Nb", 0.78, 0.0049, 0.9532], ["O", 0.607, 0.5731, 0.7557], ["N", 0.2634, 0.6626, 0.6389], ["N", 0.4182, 0.8056, 0.7916], ["Nb", 0.0314, 0.0236, 0.0895], ["N", 0.3414, 0.9707, 0.6243], ["O", 0.0625, 0.4698, 0.722], ["N", 0.5282, 0.3347, 0.8086], ["Y", 0.09, 0.3263, 0.574], ["Nb", 0.1569, 0.136, 0.3098], ["O", 0.0954, 0.1718, 0.4521], ["Nb", 0.3486, 0.5955, 0.5162], ["O", 0.633, 0.8231, 0.6611], ["O", 0.6767, 0.3754, 0.5054], ["O", 0.5161, 0.967, 0.4895], ["O", 0.8377, 0.193, 0.463], ["O", 0.7617, 0.6027, 0.9231], ["O", 0.4435, 0.4576, 0.5589], ["Nb", 0.3888, 0.691, 0.2578], ["O", 0.3955, 0.8504, 0.2629], ["O", 0.5677, 0.6714, 0.26], ["Y", 0.635, 0.7559, 0.8435], ["Nb", 0.8579, 0.7206, 0.0281], ["Nb", 0.0115, 0.8781, 0.8278], ["O", 0.3429, 0.9091, 0.9912], ["O", 0.4002, 0.0899, 0.8565], ["O", 0.9362, 0.0418, 0.8893], ["Nb", 0.1437, 0.592, 0.0709], ["Nb", 0.6662, 0.215, 0.5102], ["O", 0.9923, 0.6177, 0.99], ["Nb", 0.1572, 0.2674, 0.0427], ["O", 0.999, 0.1886, 0.0554], ["N", 0.6176, 0.422, 0.0234], ["Nb", 0.098, 0.5646, 0.3942], ["O", 0.3334, 0.2527, 0.0136], ["O", 0.9772, 0.4518, 0.4406], ["O", 0.745, 0.5206, 0.1987], ["O", 0.7727, 0.7024, 0.4075], ["Y", 0.9257, 0.2439, 0.8639], ["Nb", 0.7679, 0.3783, 0.1106], ["O", 0.9338, 0.9349, 0.6807], ["O", 0.1178, 0.2773, 0.8887], ["N", 0.7304, 0.1153, 0.6493], ["O", 0.0778, 0.5796, 0.2274], ["O", 0.6287, 0.1456, 0.3675], ["Y", 0.5041, 0.0038, 0.3015], ["N", 0.1955, 0.4421, 0.0537], ["Y", 0.3901, 0.4319, 0.9696], ["Nb", 0.654, 0.4483, 0.8412], ["N", 0.4656, 0.7148, 0.4878], ["N", 0.8286, 0.835, 0.9071], ["O", 0.8354, 0.0135, 0.1075], ["O", 0.1488, 0.2769, 0.2335], ["N", 0.2751, 0.6282, 0.3607], ["O", 0.7821, 0.2502, 0.2032], ["O", 0.9742, 0.1997, 0.6741], ["O", 0.0384, 0.8717, 0.0122], ["O", 0.4411, 0.5282, 0.1588], ["Nb", 0.487, 0.8413, 0.5914], ["N", 0.029, 0.0319, 0.2559], ["Nb", 0.5895, 0.5788, 0.1047], ["Nb", 0.409, 0.3472, 0.6741], ["Nb", 0.3622, 0.7414, 0.9442], ["N", 0.2295, 0.6424, 0.9086], ["Nb", 0.8807, 0.0823, 0.5934], ["O", 0.8671, 0.9655, 0.4643], ["N", 0.3103, 0.4396, 0.7816], ["O", 0.6279, 0.9635, 0.8947], ["Y", 0.5894, 0.1372, 0.7923], ["O", 0.8855, 0.3859, 0.0033], ["O", 0.6833, 0.9219, 0.2785], ["Y", 0.8205, 0.0733, 0.3012], ["O", 0.479, 0.0833, 0.1271], ["O", 0.037, 0.6953, 0.4607], ["N", 0.1994, 0.0874, 0.0946], ["O", 0.7972, 0.3925, 0.7795], ["N", 0.5064, 0.1984, 0.6021], ["N", 0.8776, 0.7706, 0.1867], ["Nb", 0.3669, 0.1178, 0.5414], ["N", 0.4958, 0.6447, 0.968], ["N", 0.1607, 0.9426, 0.8108], ["Nb", 0.3216, 0.9505, 0.7882], ["O", 0.1997, 0.4702, 0.4973], ["O", 0.0222, 0.7257, 0.7647], ["Y", 0.8935, 0.7884, 0.5495], ["O", 0.7431, 0.1667, 0.9107], ["O", 0.2827, 0.6959, 0.1198], ["Y", 0.9076, 0.5638, 0.7878], ["O", 0.6822, 0.7338, 0.0846]]}, "structure_after_r2scan": {"lattice_angstrom": [[11.344, 0.172, -0.456], [0.172, 11.224, -0.039], [-0.456, -0.039, 11.491]], "sites_fractional": [["Nb", 0.365, 0.0933, 0.0146], ["O", 0.8293, 0.6163, 0.605], ["N", 0.282, 0.2329, 0.6247], ["O", 0.3316, 0.1073, 0.3733], ["Nb", 0.7449, 0.7811, 0.2466], ["Nb", 0.1869, 0.578, 0.7502], ["Y", 0.794, 0.5196, 0.4444], ["Nb", 0.7916, 0.9925, 0.9491], ["O", 0.5556, 0.5499, 0.8163], ["N", 0.2477, 0.6693, 0.6322], ["N", 0.405, 0.788, 0.8193], ["Nb", 0.0514, 0.0342, 0.073], ["N", 0.3963, 0.966, 0.6255], ["O", 0.0551, 0.4816, 0.7011], ["N", 0.535, 0.3174, 0.8141], ["Y", 0.0905, 0.3242, 0.5771], ["Nb", 0.1666, 0.1481, 0.3042], ["O", 0.0991, 0.1825, 0.4384], ["Nb", 0.3287, 0.5845, 0.5227], ["O", 0.623, 0.7908, 0.6842], ["O", 0.6773, 0.3824, 0.4913], ["O", 0.579, 0.9242, 0.4704], ["O", 0.8299, 0.1873, 0.4569], ["O", 0.7598, 0.5957, 0.9052], ["O", 0.4424, 0.4541, 0.5664], ["Nb", 0.3872, 0.7092, 0.3082], ["O", 0.3677, 0.8696, 0.2883], ["O", 0.5666, 0.7368, 0.2499], ["Y", 0.6091, 0.7399, 0.8685], ["Nb", 0.8603, 0.7032, 0.0252], ["Nb", 0.0282, 0.8774, 0.8241], ["O", 0.332, 0.9253, 0.9836], ["O", 0.4106, 0.0829, 0.8505], ["O", 0.9502, 0.0371, 0.892], ["Nb", 0.1486, 0.5946, 0.0834], ["Nb", 0.6626, 0.221, 0.4995], ["O", 0.9965, 0.6059, 0.9837], ["Nb", 0.1637, 0.2865, 0.0438], ["O", 0.0044, 0.2011, 0.0461], ["N", 0.5922, 0.4284, 0.0458], ["Nb", 0.0899, 0.5529, 0.3811], ["O", 0.3306, 0.2639, 0.9887], ["O", 0.9743, 0.4412, 0.4326], ["O", 0.7331, 0.512, 0.2327], ["O", 0.7806, 0.7155, 0.3944], ["Y", 0.917, 0.2444, 0.861], ["Nb", 0.7404, 0.3723, 0.1321], ["O", 0.9248, 0.9324, 0.6862], ["O", 0.0927, 0.3264, 0.9005], ["N", 0.731, 0.1125, 0.6389], ["O", 0.0594, 0.5611, 0.2163], ["O", 0.5917, 0.1575, 0.3679], ["Y", 0.5166, 0.9936, 0.2932], ["N", 0.2256, 0.4511, 0.0743], ["Y", 0.3867, 0.4518, 0.9502], ["Nb", 0.6596, 0.4316, 0.871], ["N", 0.4522, 0.699, 0.4751], ["N", 0.8483, 0.8247, 0.9138], ["O", 0.8546, 0.0175, 0.0988], ["O", 0.1474, 0.2902, 0.2236], ["N", 0.254, 0.6304, 0.3655], ["O", 0.7653, 0.2349, 0.2105], ["O", 0.9777, 0.1982, 0.6746], ["O", 0.0831, 0.8824, 0.9956], ["O", 0.4509, 0.5514, 0.2342], ["Nb", 0.5088, 0.8356, 0.5714], ["N", 0.052, 0.0374, 0.2409], ["Nb", 0.5697, 0.5885, 0.1434], ["Nb", 0.4123, 0.3476, 0.6832], ["Nb", 0.3367, 0.7489, 0.9725], ["N", 0.2262, 0.6336, 0.9127], ["Nb", 0.8807, 0.0814, 0.5917], ["O", 0.8901, 0.9628, 0.4621], ["N", 0.3002, 0.4449, 0.7663], ["O", 0.6343, 0.9498, 0.8988], ["Y", 0.5908, 0.1191, 0.7774], ["O", 0.8217, 0.375, 0.0009], ["O", 0.7063, 0.9436, 0.2593], ["Y", 0.8563, 0.0688, 0.2957], ["O", 0.4864, 0.084, 0.1231], ["O", 0.0258, 0.6822, 0.4471], ["N", 0.2108, 0.1038, 0.0839], ["O", 0.7896, 0.3935, 0.7768], ["N", 0.5092, 0.2032, 0.5921], ["N", 0.8909, 0.7709, 0.1775], ["Nb", 0.3712, 0.1242, 0.5429], ["N", 0.4711, 0.6494, 0.0122], ["N", 0.1696, 0.9297, 0.7746], ["Nb", 0.3356, 0.9368, 0.782], ["O", 0.2007, 0.4579, 0.4911], ["O", 0.0239, 0.7193, 0.756], ["Y", 0.905, 0.7832, 0.5495], ["O", 0.748, 0.1519, 0.8936], ["O", 0.2679, 0.7092, 0.1305], ["Y", 0.8953, 0.5645, 0.7732], ["O", 0.6922, 0.7096, 0.0833]]}, "run_times": ["r²SCAN and HSE06 on the channel's crystal in our DFT code (8 atoms): 26 s on 16 vCPUs (Intel Xeon).", "melt, quench and vibrations of the glass with PET-MAD, 6 runs (96 atoms): 1,464 to 1,773 s each on 4 vCPUs (AMD EPYC, Intel Xeon).", "r²SCAN relaxation of the glass in our DFT code, 6 runs (96 atoms): 224 to 1,170 s each on 16 vCPUs (AMD EPYC, Intel Xeon).", "levels of the glass in our DFT code, once with HSE06 and twice with dielectric-dependent PBE0, 6 runs (96 atoms): 189 to 603 s each on 16 vCPUs (AMD EPYC, Intel Xeon).", "melt and quench of the insulator on the channel with PET-MAD, 10 runs (218 atoms): 532 to 1,165 s each on 16 vCPUs (AMD EPYC, Intel Xeon).", "r²SCAN relaxation of the stack in our DFT code, 10 runs (218 atoms): 126 to 429 s each on 16 vCPUs (AMD EPYC, Intel Xeon)."]}